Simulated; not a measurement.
{"formula": "YNiRhGe2", "space_group": "I-4m2", "property": "orbital make-up of the electronic states", "method": {"name": "r²SCAN, with Löwdin's projections of the states", "program": "our DFT code", "known_error": "In our tests on 61 crystals, our DFT code and VASP agreed within 0.05 eV on a centre and 1 point on a share nine times in ten, but another choice of orbitals often changes a share by 10 to 60% of itself, and typically moves a centre by 0.1 eV, or by 0.3 for an early metal's d and 0.7 for a metal's p."}, "notes": ["Our DFT code projects the states on free atoms' orbitals, made orthogonal by Löwdin's method, and our own script averages over energy, so counts and shares are approximate.", "A shell's centre is the mean energy of the middle 80% of its filled states, over all its element's atoms, and its marks are the means around their 10% and 90% points. Its count includes its share of the bonds, so a formally empty shell has one too.", "Energies are from the Fermi level, and states are counted down to −12 eV, or −17 for Y 4d, Ge 4s and Ge 4p. A shell may have gaps between its marks, so its centre is a mean and needn't be a level. Weight in a distant band can pull a mark far out, and the centre too.", "Densities of states are of both spins, and are converged to about 5%, except beside narrow peaks and in dips. Those at the Fermi level are averaged over about 0.1 eV, so beside a steep edge they take in its tail.", "The rest of the states lies in shells that aren't named, such as most elements' outer s, or in no orbital, as between the atoms. Most metals' empty p shells aren't projected on, so their neighbours' counts and shares take in part of that weight.", "The d shell of Y is wide enough to take in part of the neighbours' states, so its weight in the filled states and at the Fermi level can be too high."], "caution": "The crystal's structure or ground state is in some doubt; see the notes after the results.", "values": {"filled_shells": {"Y 4d": {"electrons_per_atom": 2.1, "centre_eV": -2.8, "lower_mark_eV": -8.4, "upper_mark_eV": -0.3}, "Ni 3d": {"electrons_per_atom": 8.8, "centre_eV": -2.3, "lower_mark_eV": -3.7, "upper_mark_eV": -1.2}, "Rh 4d": {"electrons_per_atom": 8.4, "centre_eV": -3.12, "lower_mark_eV": -5.1, "upper_mark_eV": -1.2}, "Ge 4s": {"electrons_per_atom": 1.3, "centre_eV": -9.62, "lower_mark_eV": -11.1, "upper_mark_eV": -5.1}, "Ge 4p": {"electrons_per_atom": 3.0, "centre_eV": -3.79, "lower_mark_eV": -6.5, "upper_mark_eV": -1.1}}, "states_at_the_fermi_level_per_eV_per_atom": 0.49, "mean_states_per_eV_per_atom_in_ranges_from_the_fermi_level": {"−1.5 to 0 eV": 0.57, "−0.3 to 0 eV": 0.5, "0 to 0.3 eV": 0.64, "0 to 1.5 eV": 0.43}, "shares_at_the_fermi_level_percent": {"Rh 4d": 25, "Y 4d": 24, "Ni 3d": 23, "Ge 4p": 20, "Ge 4s": 3, "the rest": 6}, "states_at_the_fermi_level_per_eV_per_atom_of_its_element": {"Y 4d": 0.59, "Ni 3d": 0.56, "Rh 4d": 0.61, "Ge 4s": 0.032, "Ge 4p": 0.25}}, "structure": {"cell": {"a": 4.05, "c": 10.209}, "sites": [["Y", "2a", 0, 0, 0], ["Ni", "2c", 0, 0.5, 0.25], ["Rh", "2d", 0, 0.5, 0.75], ["Ge", "4e", 0, 0, 0.3775]], "relaxed_in": "r²SCAN", "starting_structure": "a calculated one from the Open Quantum Materials Database"}, "ground_state": {"method": "r²SCAN", "program": "our DFT code", "energy_above_hull_meV_per_atom": 42, "magnetic_order": "antiferromagnetic", "kind_of_order_is_decided_in_this_method": false}, "notes_on_the_results": {"notes": ["Within 1.5 eV of the Fermi level the density of states, per eV and atom and averaged over about 0.1 eV, is highest (0.93) at the lower end of that range. Within 1.5 eV of the Fermi level it is lowest (0.20) at the upper end of that range.", "The remaining notes are on the crystal's structure and ground state.", "The magnetic order is undecided, since the lowest states are too close to rank with confidence. DFT often gives a metal weak moments that the real one lacks, so this one's may not be real."]}, "run_times": {"this_property": ["Our DFT code, r²SCAN single point with density of states (10 atoms, 324 k-points, 1,792-point k-mesh for the density of states, spin-polarised): 77 s on 16 vCPUs (AMD EPYC)."]}}